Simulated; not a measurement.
{"formula": "NaBi2PaS6", "space_group": "R3", "property": "effective masses", "method": {"name": "r²SCAN+rVV10 without spin–orbit coupling or phonons, as the bare bands' conductivity masses, averaged over each edge's carriers at 300 K", "program": "The DFT code and BoltzTraP2 26.3.1"}, "notes": ["A carrier's mass is the harmonic mean over directions.", "The distance to the next band is the least at one k-point, among the states within 0.1 eV of the edge.", "In reality an actinide's 5f bands are much changed by spin–orbit coupling and by correlation, which are left out, so the figures for any edge that is made of them are only a rough guide.", "Coordinates of k are in the reciprocal axes of the conventional cell.", "The remaining notes are on the crystal's structure and ground state.", "Few compounds of Pa have been made, so a missing competing phase is likelier than usual.", "Without spin–orbit coupling, the gap in r²SCAN+rVV10 of a compound of Pb, Bi or Po can be far wider than the real one, as it is in PbTe and Bi₂Te₃.", "With spin–orbit coupling a gap in r²SCAN+rVV10 is usually too narrow, so it needn't be nearer the real one than the gap without."], "caution": "Some of these results are doubtful; see the notes after them.", "values": {"electron_mass_mₑ": 14, "electron_masses_by_direction_mₑ": {"in the ab plane": 16, "along c": 12}, "electron_density_of_states_mass_mₑ": 19, "effective_density_of_conduction_states_at_300_K_per_cm3": 2.1e+21, "conduction_bottom_at": "near k = (0.26, 0.19, 1.5)", "distance_to_the_next_conduction_band_eV": 0.07, "hole_mass_mₑ": 0.81, "hole_masses_by_direction_mₑ": {"in the ab plane": 0.71, "along c": 1.1}, "hole_density_of_states_mass_mₑ": 0.79, "effective_density_of_valence_states_at_300_K_per_cm3": 1.8e+19, "valence_top_at": "Γ", "distance_to_the_next_valence_band_eV": 0.18}, "structure": {"cell": {"a": 6.997, "c": 18.564}, "sites": [["Na", "3a", 0, 0, 0], ["Bi", "3a", 0, 0, 0.2009], ["Bi", "3a", 0, 0, 0.707], ["Pa", "3a", 0, 0, 0.5097], ["S", "9b", 0.0067, 0.3671, 0.7707], ["S", "9b", 0.0417, 0.6683, 0.2683]], "relaxed_in": "r²SCAN+rVV10", "starting_structure": "a calculated one from the Alexandria database"}, "ground_state": {"method": "r²SCAN+rVV10", "program": "dft", "energy_above_hull_meV_per_atom": 41, "magnetic_order": "none"}, "notes_on_the_results": {"notes": ["HSE06 puts the conduction bottom near k = (0.2, 0, 0.5), so the electrons' masses may differ from these."], "on_the_method": {"known_error": "We have no test on bands as narrow as its electrons', whose masses depend strongly on the functional, and whose real carriers often hop as small polarons."}}, "run_times": {"this_property": ["r²SCAN+rVV10 single point with band energies, 3 runs (10 atoms, 50 k-points): from 6 s (bands at 1 k-point) to 11 s (bands at 40 k-points) on 4 vCPUs (AMD EPYC), summing to 24 s.", "r²SCAN+rVV10 single point with band energies, 4 runs (10 atoms, 50 k-points): from 6 s (bands at 94 k-points) to 30 s (bands at 320 k-points) on 16 vCPUs, summing to 70 s.", "BoltzTraP2, band interpolation and Boltzmann transport (10 atoms, 7 bands, 322 irreducible k-points): 23 s on 4 vCPUs (Intel Xeon).", "Together these used 22 vCPU-minutes."]}}